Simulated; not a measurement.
{"formula": "YbInBr3", "space_group": "Cmcm", "property": "a calculation that gave no result", "of": {"calculation": "an absorption spectrum with spin–orbit coupling", "settings": {"gap": "HSE06", "wavelength": 589, "thickness": 500}}, "method": {"name": "an absorption spectrum with spin–orbit coupling, for the crystal as relaxed in r²SCAN+rVV10", "program": "dft"}, "notes": ["The remaining notes are on the crystal's structure and ground state.", "r²SCAN binds trivalent Yb too weakly, by about 0.6 eV for each Yb atom beyond its usual error, and divalent YbCl₂ by 0.4, in our tests against measurement. It also puts Yb's filled 4f levels too high, which narrows the gap of a compound of divalent Yb or closes it.", "The ground state's two gaps alone don't show whether spin–orbit coupling has inverted the bands.", "With spin–orbit coupling a gap in r²SCAN+rVV10 is usually too narrow, unless the bands are inverted, so it needn't be nearer the real one than the gap without."], "caution": "The crystal's structure or ground state is in some doubt; see the notes after the results.", "structure": {"cell": {"a": 4.184, "b": 13.859, "c": 10.834}, "sites": [["Yb", "4a", 0, 0, 0], ["In", "4c", 0, 0.2588, 0.25], ["Br", "4c", 0, 0.9356, 0.25], ["Br", "8f", 0, 0.3624, 0.5465]], "relaxed_in": "r²SCAN+rVV10", "starting_structure": "a calculated one from the Alexandria database"}, "ground_state": {"method": "r²SCAN+rVV10", "program": "dft", "energy_above_hull_meV_per_atom": 25, "magnetic_order": "none"}, "notes_on_the_results": {"notes": ["With spin–orbit coupling r²SCAN's bands have no gap, against 0.40 eV without it, and a metal's spectrum with the coupling hasn't been set up here.", "The remaining notes are on the crystal's structure and ground state.", "In r²SCAN+rVV10, a gap as narrow as this crystal's is often half the real one, or less."]}, "run_times": {"this_calculation": ["r²SCAN single point, 2 runs (10 atoms): 14 s (48 k-points) and 24 s (144 k-points) on 4 vCPUs (Intel Xeon).", "r²SCAN single point with band energies (10 atoms, 80 k-points, bands at 99 k-points): 16 s on 16 vCPUs (Intel Xeon).", "r²SCAN single point with band energies (10 atoms, 80 k-points, bands at 15 k-points): 18 s on 4 vCPUs (Intel Xeon).", "r²SCAN+SOC single point with band energies (10 atoms, 81 k-points, with a search for the band edges over many further k-points): 16 s on 16 vCPUs (Intel Xeon).", "Together these used 12 vCPU-minutes."]}}